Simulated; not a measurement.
{"formula": "Ti4TaIn3", "space_group": "I4/mmm", "property": "electric field gradients and quadrupole couplings", "method": {"name": "r²SCAN", "program": "dft", "known_error": "In our tests on 74 crystals, 83 quadrupole couplings of various elements lay typically 10% from the measured ones, and within 25% four times in five, though small ones can be far off."}, "notes": ["The gradients are for atoms at rest. Vzz is the tensor's principal value of largest size. A coupling is the size of eQVzz/h, for the isotope's tabulated quadrupole moment Q (Stone, IAEA, INDC(NDS)-0833, 2021). A site's number counts its element's sites in the structure's order.", "Spin–orbit coupling is left out, which can move the gradients at and beside Ta and In. In our tests it moved some heavy elements' by next to nothing, and Bi's in Bi₂Se₃ by over half."], "caution": "Some of these results are doubtful; see the notes after them.", "structure": {"cell": {"a": 4.613, "c": 13.836}, "sites": [["Ti", "8g", 0, 0.5, 0.1196], ["Ta", "2a", 0, 0, 0], ["In", "2b", 0, 0, 0.5], ["In", "4e", 0, 0, 0.2435]], "relaxed_in": "r²SCAN", "starting_structure": "a calculated one from the Alexandria database"}, "values": {"sites": {"Ti": {"Vzz_1e21_V_per_m2": -3.12, "asymmetry": 0.34, "isotope": "49Ti", "quadrupole_coupling_size_MHz": 18.6, "highest_NQR_line_MHz": 3.94}, "Ta": {"Vzz_1e21_V_per_m2": 5.46, "asymmetry": 0.0, "isotope": "181Ta", "quadrupole_coupling_size_MHz": 419, "highest_NQR_line_MHz": 89.7}, "In1": {"Vzz_1e21_V_per_m2": 5.29, "asymmetry": 0.0, "Vzz_axis": "along c", "isotope": "115In", "quadrupole_coupling_size_MHz": 98.8, "highest_NQR_line_MHz": 16.5}, "In2": {"Vzz_1e21_V_per_m2": -5.24, "asymmetry": 0.0, "Vzz_axis": "along c", "isotope": "115In", "quadrupole_coupling_size_MHz": 97.8, "highest_NQR_line_MHz": 16.3}}}, "ground_state": {"method": "r²SCAN", "program": "dft", "energy_above_hull_meV_per_atom": 17, "magnetic_order": "none"}, "notes_on_the_results": {"notes": ["By Löwdin's projections, In1's p orbital along the axis of Vzz holds 0.84 electrons, and the two across it 0.95 each on average; In2's p orbital along the axis of Vzz holds 0.93 electrons, and the two across it 0.83 each on average. These counts move charge from anions to cations, so they compare only between sites with like neighbours, and to about 0.03 electron. In our tests an imbalance of under 0.2 electron followed the gradient poorly.", "At Ti and Ta, a coarser mesh of k-points may change the gradient by up to a quarter, or by 0.04 × 10²¹ V/m² where it is small."]}, "run_times": {"this_property": ["r²SCAN single point with electric field gradients (8 atoms, 2,700 k-points): 10 s on 16 vCPUs (AMD EPYC).", "r²SCAN single point with electric field gradients (8 atoms, 1,200 k-points): 20 s on 4 vCPUs (AMD EPYC).", "r²SCAN single point (8 atoms, 800 k-points): 23 s on 4 vCPUs (AMD EPYC).", "Together these used 5.5 vCPU-minutes."]}}